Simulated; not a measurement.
{"formula": "IrPt2Zn6", "space_group": "C2/m", "property": "Mössbauer parameters", "of": {"nucleus": "193Ir"}, "method": {"name": "r²SCAN", "program": "dft", "known_error": "These runs use's own PAW data, which differ from the ground state's."}, "notes": ["Spin–orbit coupling is left out, which can move the gradients at and beside Ir and Pt. In our tests it moved some heavy elements' by next to nothing, and Bi's in Bi₂Se₃ by over half."], "structure": {"cell": {"a": 8.055, "b": 3.959, "c": 8.089, "beta": 101.63}, "sites": [["Ir", "2a", 0, 0, 0], ["Pt", "4i", 0.3221, 0, 0.7638], ["Zn", "4i", 0.0032, 0, 0.3231], ["Zn", "4i", 0.3327, 0, 0.4383], ["Zn", "4i", 0.335, 0, 0.1]], "relaxed_in": "r²SCAN", "starting_structure": "a calculated one from the Alexandria database"}, "values": {"sites": {"Ir": {"isomer_shift_mm_per_s": -1.11, "quadrupole_splitting_mm_per_s": 2.43, "Vzz_1e21_V_per_m2": 15.6, "asymmetry": 0.26, "Vzz_axis": "at 50° to its shortest bond (to Zn)"}}}, "ground_state": {"method": "r²SCAN", "program": "dft", "energy_above_hull_meV_per_atom": 76, "magnetic_order": "none"}, "notes_on_the_results": {"notes": ["The parameters are for atoms at rest. Velocities are for the γ ray of 73 keV. The splitting has the sign of eQVzz, for the ground level's tabulated quadrupole moment Q of +751 mb (Stone, IAEA, INDC(NDS)-0833, 2021).", "By Löwdin's projections in the DFT code, Ir's d orbitals hold 8.60 electrons, and dxy + dx²−y² − (dxz + dyz)/2 − dz² is −0.03, with z along the axis of Vzz. These counts move charge from anions to cations, so they compare only between sites with like neighbours, and to about 0.03 electron. A positive imbalance makes Vzz more positive, but uneven p orbitals, which aren't counted, often outweigh it.", "The isomer shift is against Ir metal, from the density at the nucleus by a straight line that is fitted to the measured shifts of 7 sites. So few sites make the known error itself unsure, and five of them are complex ions, which we calculated in salts of our own choice."]}, "run_times": {"this_property": ["r²SCAN single point with electric field gradients (9 atoms, 3,072 k-points): 33 s on 16 vCPUs (Intel Xeon).", "r²SCAN single point with electric field gradients on a coarser k-mesh as a check (9 atoms, 1,536 k-points): 58 s on 4 vCPUs (Intel Xeon).", "r²SCAN single point (9 atoms, 768 k-points): 22 s on 16 vCPUs (Intel Xeon).", "Together these used 19 vCPU-minutes."]}}